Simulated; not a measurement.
{"formula": "FeAl2O4", "space_group": "Fd-3m", "property": "the elastic constants, and the bulk, shear and Young's moduli", "method": {"name": "small strains, starting from the crystal as relaxed in MS2", "program": "VASP 6.6.1", "run_in": "MS2", "as_run": ["VASP strained the relaxed crystal, in MS2."], "in_general": "The cell is strained slightly along each independent direction, its atoms are relaxed, and the elastic constants are read from the stresses, in the ground state's own method and magnetic order. The moduli are Hill's means for a dense polycrystal at 0 K. They say how a perfect crystal gives at first, and nothing of when it yields or breaks. Our DFT code, VASP or ABINIT gives the forces and stresses, and our own scripts fit the constants to them. Outside our DFT code they also relax the atoms, and they correct VASP's stress for its cutoff."}, "notes": ["VASP strained the relaxed crystal, in MS2."], "caution": "Some of these results are doubtful; see the notes after them.", "structure": {"origin_choice": 2, "cell": {"a": 8.133}, "sites": [["Fe", "8a", 0.125, 0.125, 0.125], ["Al", "16d", 0.5, 0.5, 0.5], ["O", "32e", 0.2652, 0.2652, 0.2652]], "relaxed_in": "MS2", "starting_structure": "a calculated one from the Materials Project"}, "values": {"bulk_modulus_in_GPa": null, "shear_modulus_in_GPa": null, "Young's_modulus_in_GPa": null}, "notes_on_the_results": {"notes": ["Stiffness: no reliable result. The energy jumps in a strained cell, as it does where the electrons end in another state, so the stresses give no reliable elastic constants.", "A linear fit to the stresses all the same gives, in GPa, C₁₁ = 174, C₁₂ = 203, C₄₄ = 106 (atoms relaxed under strains of about 1%, averaged over magnetic domains). By those the crystal would be mechanically unstable. These numbers may be far off, and don't count as results."]}, "run_times": {"this_calculation": ["The learned potential PET-OMat, finite-difference Hessian to precondition DFT's relaxation, 5 runs (14 atoms): 8 to 11 s each on 4 vCPUs (AMD EPYC), summing to 47 s.", "VASP, MS2 relaxation in a fixed cell for the elastic constants, 5 runs (14 atoms, 5×5×5 k-mesh, spin-polarised): from 6.4 min (2 steps) to 34 min (4 steps) on 16 vCPUs, summing to 95 min.", "Together these used 25 vCPU-hours."]}}